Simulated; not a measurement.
{"series": "P_S in monolayer WS₂", "what_changes": "the biaxial strain", "about": "These values are gathered from the members' own records, and the series may have further members that aren't given here. A pair of members is compared in the methods that have both. The methods disagree on it if two put it in opposite orders, each by more than any stated margin, and it's otherwise too close to tell if one is within that margin. Signs are counted likewise. A percentage is null where the mean size is within the margin. Agreement between methods doesn't show that they're right.", "quantities": [{"quantity": "the neutral defect's formation energy, with every element from its own phase, in eV", "methods_and_checks": ["Plane-wave DFT, of single defects or pairs in free-standing monolayers, in cells of 72 to 252 sites at Γ, with no spin–orbit coupling. Each charge's lowest shape and spin was searched for, and charged cells are corrected to a lone defect. HSE06, r²SCAN+rVV10 and rev-vdW-DF2 are relaxed on their own lattices. The screened hybrid, whose exact exchange follows the sheet's screening, is a single point on HSE06's structure. X_Y is X on a site of Y, v a vacancy, ad an adatom and i an interstitial. The levels missed their lab check, by about 15% of the gap against 12 that were measured on substrates, and ordered those no better than chance. HSE06's type of doping was right in 24 of 26 cases. No formation energy was checked against a measurement."], "members": [{"member": "-2%", "note": "The defect overlaps its images, so this value depends on the cell's size. In r²SCAN+rVV10 it moves by +0.14 eV from Γ to the zone's boundary. In r²SCAN+rVV10 and rev-vdW-DF2 a carrier spreads over the cell, unlike in HSE06.", "HSE06": 2.28, "r²SCAN+rVV10": 2.21, "rev-vdW-DF2": 2.06}, {"member": "0%", "HSE06": 2.2, "r²SCAN+rVV10": 2.15, "rev-vdW-DF2": 2.08}, {"member": "+2%", "HSE06": 2.02, "r²SCAN+rVV10": 1.95, "rev-vdW-DF2": 1.88}, {"member": "+4%", "HSE06": 1.83, "r²SCAN+rVV10": 1.74, "rev-vdW-DF2": 1.68}], "agreement": {"margin": 0.1, "all methods": {"on_each_member's_sign": {"agree": 4, "disagree": 0}, "on_each_pair's_order": {"agree": 5, "disagree": 0, "too_close_to_tell": 1}}, "r²SCAN+rVV10 against HSE06": {"on_each_member's_sign": {"agree": 4, "disagree": 0}, "on_each_pair's_order": {"agree": 5, "disagree": 0, "too_close_to_tell": 1}, "mean_difference": -0.07, "mean_absolute_difference_as_percent_of_the_mean_size": 3.4, "mean_absolute_difference_in_changes_between_members_as_percent_of_their_mean_size": 7.8}, "rev-vdW-DF2 against HSE06": {"on_each_member's_sign": {"agree": 4, "disagree": 0}, "on_each_pair's_order": {"agree": 5, "disagree": 0, "too_close_to_tell": 1}, "mean_difference": -0.158, "mean_absolute_difference_as_percent_of_the_mean_size": 7.6, "mean_absolute_difference_in_changes_between_members_as_percent_of_their_mean_size": 20.3}}}, {"quantity": "the (+1/0) level, in eV above the middle of each method's own gap", "methods_and_checks": ["Plane-wave DFT, of single defects or pairs in free-standing monolayers, in cells of 72 to 252 sites at Γ, with no spin–orbit coupling. Each charge's lowest shape and spin was searched for, and charged cells are corrected to a lone defect. HSE06, r²SCAN+rVV10 and rev-vdW-DF2 are relaxed on their own lattices. The screened hybrid, whose exact exchange follows the sheet's screening, is a single point on HSE06's structure. X_Y is X on a site of Y, v a vacancy, ad an adatom and i an interstitial. The levels missed their lab check, by about 15% of the gap against 12 that were measured on substrates, and ordered those no better than chance. HSE06's type of doping was right in 24 of 26 cases. No formation energy was checked against a measurement."], "members": [{"member": "-2%", "note": "No such level was found in or near the gap."}, {"member": "0%", "note": "HSE06's gap is 2.36 eV. The defect overlaps its images, so this value depends on the cell's size. In r²SCAN+rVV10 it moves by -0.14 eV from Γ to the zone's boundary. At the charge +1 the carrier is lower when spread over the cell in HSE06, where a higher state that holds it is counted.", "HSE06": -1.47, "screened hybrid": -1.43, "r²SCAN+rVV10": -1.29}, {"member": "+2%", "note": "HSE06's gap is 1.87 eV. The defect overlaps its images, so this value depends on the cell's size.", "HSE06": -1.22, "screened hybrid": -1.17}, {"member": "+4%", "note": "No such level was found in or near the gap."}], "agreement": {"margin": 0.1, "all methods": {"on_each_member's_sign": {"agree": 2, "disagree": 0}, "on_each_pair's_order": {"agree": 1, "disagree": 0}}, "screened hybrid against HSE06": {"on_each_member's_sign": {"agree": 2, "disagree": 0}, "on_each_pair's_order": {"agree": 1, "disagree": 0}, "mean_difference": 0.045, "mean_absolute_difference_as_percent_of_the_mean_size": 3.3, "mean_absolute_difference_in_changes_between_members_as_percent_of_their_mean_size": 4.0}}}, {"quantity": "the (0/-1) level, in eV above the middle of each method's own gap", "methods_and_checks": ["Plane-wave DFT, of single defects or pairs in free-standing monolayers, in cells of 72 to 252 sites at Γ, with no spin–orbit coupling. Each charge's lowest shape and spin was searched for, and charged cells are corrected to a lone defect. HSE06, r²SCAN+rVV10 and rev-vdW-DF2 are relaxed on their own lattices. The screened hybrid, whose exact exchange follows the sheet's screening, is a single point on HSE06's structure. X_Y is X on a site of Y, v a vacancy, ad an adatom and i an interstitial. The levels missed their lab check, by about 15% of the gap against 12 that were measured on substrates, and ordered those no better than chance. HSE06's type of doping was right in 24 of 26 cases. No formation energy was checked against a measurement."], "members": [{"member": "-2%", "note": "HSE06's gap is 2.55 eV. The defect overlaps its images, so this value depends on the cell's size. In r²SCAN+rVV10 it moves by -0.14 eV from Γ to the zone's boundary. In r²SCAN+rVV10, rev-vdW-DF2 and r²SCAN+rVV10 with spin–orbit coupling a carrier spreads over the cell, unlike in HSE06.", "HSE06": -0.68, "screened hybrid": -0.63, "r²SCAN+rVV10": -0.53, "rev-vdW-DF2": -0.43}, {"member": "0%", "note": "HSE06's gap is 2.36 eV. In r²SCAN+rVV10 with spin–orbit coupling a carrier spreads over the cell, unlike in HSE06.", "HSE06": -0.52, "screened hybrid": -0.48, "r²SCAN+rVV10": -0.42, "rev-vdW-DF2": -0.46}, {"member": "+2%", "note": "HSE06's gap is 1.87 eV.", "HSE06": -0.31, "screened hybrid": -0.27, "r²SCAN+rVV10": -0.22, "rev-vdW-DF2": -0.22}, {"member": "+4%", "note": "HSE06's gap is 1.38 eV.", "HSE06": -0.13, "screened hybrid": -0.09, "r²SCAN+rVV10": -0.03, "rev-vdW-DF2": -0.04}], "agreement": {"margin": 0.1, "all methods": {"on_each_member's_sign": {"agree": 3, "disagree": 0, "too_close_to_tell": 1}, "on_each_pair's_order": {"agree": 5, "disagree": 0, "too_close_to_tell": 1}}, "screened hybrid against HSE06": {"on_each_member's_sign": {"agree": 3, "disagree": 0, "too_close_to_tell": 1}, "on_each_pair's_order": {"agree": 6, "disagree": 0}, "mean_difference": 0.0425, "mean_absolute_difference_as_percent_of_the_mean_size": 10.4, "mean_absolute_difference_in_changes_between_members_as_percent_of_their_mean_size": 1.6}, "r²SCAN+rVV10 against HSE06": {"on_each_member's_sign": {"agree": 3, "disagree": 0, "too_close_to_tell": 1}, "on_each_pair's_order": {"agree": 6, "disagree": 0}, "mean_difference": 0.11, "mean_absolute_difference_as_percent_of_the_mean_size": 26.8, "mean_absolute_difference_in_changes_between_members_as_percent_of_their_mean_size": 9.7}, "rev-vdW-DF2 against HSE06": {"on_each_member's_sign": {"agree": 3, "disagree": 0, "too_close_to_tell": 1}, "on_each_pair's_order": {"agree": 5, "disagree": 0, "too_close_to_tell": 1}, "mean_difference": 0.123, "mean_absolute_difference_as_percent_of_the_mean_size": 29.9, "mean_absolute_difference_in_changes_between_members_as_percent_of_their_mean_size": 30.6}}}]}